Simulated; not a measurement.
{"formula": "MnIrPt6", "space_group": "C2/m", "property": "relaxed structure and formation energy", "method": {"name": "r²SCAN", "program": "dft", "known_error": "On magnetic metals in our tests, it missed measured formation enthalpies by 0.08 eV per atom and volumes by 2% on average. Its competing phases and elements may have used any of our builds. Put on one zero, their energies agreed within 0.13 meV per atom in nine of ten, but about one magnetic run in fifty ended in another state."}, "notes": ["A learned potential took the relaxation's first steps, and DFT finished it. No distortion of lower symmetry was looked for, except any that an order of spins or orbitals brings, so the crystal may be unstable against one.", "The values with spin–orbit coupling rest on a further run, with no atom moved and the spins started along c. All the others leave it out.", "The hull is built from a list of measured and predicted phases of these elements, in the same method. Most of those were relaxed by a learned potential and then loosely by DFT, which in a few left the potential's cell as it was.", "In our tests the cohesive energies of 22 transition metals missed by 0.4 eV per atom on average, and a compound carries its elements' errors in proportion.", "The states at the Fermi level are averaged over about 0.1 eV.", "A label such as Pt1 counts that element's sites, in the structure's order.", "The formation energy is relative to antiferromagnetic δ-Mn (lower in r²SCAN than its usual form), fcc Ir and fcc Pt.", "Our list of phases has no other structure of this formula, so none was compared.", "r²SCAN can give a metal moments that are too large, or that the real one lacks, and can choose the wrong order."], "structure": {"cell": {"a": 8.771, "b": 3.914, "c": 7.814, "beta": 116.55}, "sites": [["Mn", "2a", 0, 0, 0], ["Ir", "2c", 0, 0, 0.5], ["Pt", "4i", 0.2488, 0, 0.3739], ["Pt", "4i", 0.2484, 0, 0.8747], ["Pt", "4i", 0.4996, 0, 0.2473]], "relaxed_in": "r²SCAN", "before_relaxation": {"source": "a calculated one from the Alexandria database", "space_group": "C2/m", "cell": {"a": 8.828, "b": 3.945, "c": 7.843, "beta": 116.49}, "sites": [["Mn", "2a", 0, 0, 0], ["Ir", "2c", 0, 0, 0.5], ["Pt", "4i", 0.2483, 0, 0.3727], ["Pt", "4i", 0.249, 0, 0.8753], ["Pt", "4i", 0.4997, 0, 0.2474]]}}, "values": {"formation_energy_eV_per_atom": -0.189, "energy_above_hull_meV_per_atom": 80, "cohesive_energy_eV_per_atom": 5.74, "band_gap_eV": 0.0, "states_at_fermi_level_per_eV_per_atom": 1.05, "unenhanced_sommerfeld_coefficient_mJ_per_K2_per_mol_of_atoms": 2.48, "density_g_per_cm3": 19.62, "volume_Å3_per_atom": 15.0, "magnetic_order": "antiferromagnetic", "kind_of_order_is_decided_in_this_method": true, "net_moment_μB_per_formula_unit": 0.0, "formation_energy_with_spin_orbit_eV_per_atom": -0.182, "band_gap_with_spin_orbit_eV": 0.0, "states_at_fermi_level_with_spin_orbit_per_eV_per_atom": 1.08, "dimensions_of_bonding": 3, "is_polar": false, "nearest_neighbours_Å": {"Mn–Pt": 2.75, "Ir–Pt": 2.76, "Pt–Pt": 2.76}, "neighbours": {"Mn": "12 Pt (4 at 2.75, 4 at 2.76 and 4 at 2.78 Å) [cuboctahedron]", "Ir": "12 Pt (2 at 2.76, 2 at 2.77 and 8 at 2.78 Å) [cuboctahedron]", "Pt1": "1 Mn at 2.76 Å, 8 Pt (2 at 2.76, 4 at 2.77 and 2 at 2.79 Å) and 3 Ir (1 at 2.77 and 2 at 2.78 Å) [cuboctahedron]", "Pt2": "8 Pt (7 at 2.76 and 1 at 2.77 Å), 3 Mn (1 at 2.76 and 2 at 2.78 Å) and 1 Ir at 2.76 Å [cuboctahedron]", "Pt3": "2 Mn at 2.75 Å, 8 Pt (3 at 2.76, 3 at 2.77 and 2 at 2.79 Å) and 2 Ir at 2.78 Å [cuboctahedron]"}, "shortest_distances_of_other_pairs_Å": {"Mn–Ir": 3.91, "Mn–Mn": 3.91, "Ir–Ir": 3.91}, "lowest_mixture_of_other_formulas": [{"formula": "MnPt7", "space_group": "Fm-3m", "share_of_atoms": 0.5, "formation_energy_eV_per_atom": -0.272, "structure_is_from": "OQMD"}, {"formula": "MnPt5", "space_group": "Cmmm", "share_of_atoms": 0.375, "formation_energy_eV_per_atom": -0.357, "structure_is_from": "Alexandria"}, {"formula": "Ir", "share_of_atoms": 0.125}], "energy_above_that_mixture_meV_per_atom": 80}, "run_times": {"relaxation_and_ground_state": ["The learned potential PET-OMat, first guess at the structure, which DFT may not use (8 atoms): 9 s on 4 vCPUs (Intel Xeon).", "r²SCAN single point (8 atoms, 100 k-points, spin-polarised): 45 s on 4 vCPUs (Intel Xeon).", "r²SCAN single point (8 atoms, 400 k-points, spin-polarised, light settings): 26 s on 16 vCPUs (AMD EPYC).", "r²SCAN relaxation, 2 runs (spin-polarised, 5 steps): 19 s (16 atoms, 168 k-points) and 21 s (8 atoms, 375 k-points) on 16 vCPUs (AMD EPYC).", "r²SCAN single point, 13 runs (spin-polarised): from 6 s (8 atoms, 576 k-points, light settings) to 1.9 min (32 atoms, 144 k-points, light settings) on 16 vCPUs, summing to 7.1 min.", "r²SCAN single point with band energies (16 atoms, 420 k-points, bands at 288 k-points, spin-polarised): 62 s on 16 vCPUs (AMD EPYC).", "r²SCAN single point with density of states (16 atoms, 80 k-points, 640-point k-mesh for the density of states, spin-polarised): 36 s on 16 vCPUs (AMD EPYC).", "r²SCAN+SOC single point with density of states (16 atoms, 80 k-points, 640-point k-mesh for the density of states): 97 s on 16 vCPUs (AMD EPYC).", "Together these used 3.1 vCPU-hours."]}}